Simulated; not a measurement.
{"formula": "Hf2Ir3Al9", "space_group": "Cmcm", "property": "optical response and colour of a metal", "method": {"name": "r²SCAN", "program": "dft", "known_error": "In our tests on 21 metals, its reflectance near 633 nm missed the measured one by 4 percentage points in the median, but by 19 to 28 in copper, TiN and AuAl₂, and in an earlier test by 38 in VN."}, "notes": ["The spectrum is that of independent particles, without local fields or spin–orbit coupling. The free electrons' damping isn't calculated, but taken as 0.1 eV. The transitions between bands are smeared by 0.1 eV, and their lifetimes, which would smooth peaks and dips, are left out.", "A reflectance is a flat surface's at normal incidence, and the colour is that of its mirror reflection in daylight. They and ε are means over polarisations. The film is free-standing and has that mean ε, and the sunlight is AM1.5G. The sphere is far smaller than the wavelength, and a value for a range is a mean over photon energy."], "caution": "Some of these results are doubtful; see the notes after them.", "structure": {"cell": {"a": 12.841, "b": 7.449, "c": 9.137}, "sites": [["Hf", "8g", 0.1605, 0.1671, 0.25], ["Ir", "4a", 0, 0, 0], ["Ir", "8e", 0.3267, 0, 0], ["Al", "4c", 0, 0.8746, 0.25], ["Al", "8f", 0, 0.332, 0.057], ["Al", "8g", 0.1072, 0.5537, 0.25], ["Al", "16h", 0.1682, 0.1667, 0.577]], "relaxed_in": "r²SCAN", "starting_structure": "a guess, made by putting other elements into another crystal's structure, and relaxing or resizing it with learned potentials"}, "values": {"unscreened_plasma_energy_of_free_electrons_eV": null, "polarisation_of_plasmon_and_onset": "none, as they are those of the mean ε", "lowest_plasmon_eV": null, "interband_onset_eV": null, "reflectance_percent": {"450 nm": 50, "550 nm": 53, "633 nm": 55, "650 nm": 54}, "permittivity_at_633_nm": {"ε1": 16, "ε2": 29}, "interband_ε2": {"0.5 eV": 14, "0.75 eV": 14, "1 eV": 16, "1.25 eV": 23, "1.5 eV": 24, "2 eV": 29, "3 eV": 21, "5 eV": 11}, "colour_CIELAB": {"L*": 78, "a*": 1, "b*": 3, "C*": 3}, "sunlight_absorbed_by_an_opaque_piece_percent": 48, "daylight_through_a_10_nm_film_percent": 17, "width_of_hyperbolic_range_eV": 0.0, "absorption_of_a_small_sphere_in_water_um2_per_um3": {"400 to 700 nm": 9.4, "700 to 1350 nm": 2.6}, "mean_interband_ε2_from_800_to_2500_nm": 18}, "ground_state": {"method": "r²SCAN", "program": "dft", "energy_above_hull_meV_per_atom": 0, "magnetic_order": "none"}, "notes_on_the_results": {"notes": ["In this method it is a semimetal, whose few free carriers depend on how the Fermi level is smeared. Their plasma energy comes out about 1.4 eV (1.3 along a, 1.5 along b and 1.3 along c), which is too rough to count as a value, and the plasmon gets none either.", "Up to 8 eV, the mean ε₂ of the transitions between bands has a local peak of 29 at 2.0 eV. It is already over 1 at 0.3 eV, the lowest energy that is looked at, so no onset is given.", "At 633 nm, depending on the polarisation, it reflects 56% along a, 55% along b and 53% along c, a contrast of 3 points.", "The absorption of a small sphere of it in water has no strong, clear peak between 0.5 and 5 eV, but rises to 48 μm² per μm³ by 5 eV. The sphere's plasmon needs ε₁ near −3.5 and a small ε₂.", "From 3.22 eV to 5.45 eV, ε₁ is negative for one polarisation and positive for another. But to count as hyperbolic it has to be larger in size than ε₂ in both, and no such range is 0.05 eV wide. Within that stretch it comes nearest at 4.46 eV, where ε is −1.9 + 13i along a, −0.56 + 11i along b and 2.0 + 13i along c."]}, "run_times": {"this_property": ["r²SCAN single point with independent-particle optics (28 atoms, 144 k-points, 36-point k-mesh for the optics, 313 bands, k·p interpolation between the k-points): 1.8 min on 16 vCPUs (Intel Xeon)."]}}